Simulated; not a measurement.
{"formula": "NpV2O6", "space_group": "C2/m", "property": "effective masses", "method": {"name": "r²SCAN+U without spin–orbit coupling or phonons, as the bare bands' conductivity masses, averaged over each edge's carriers at 300 K", "program": "The DFT code and BoltzTraP2 26.3.1"}, "notes": ["A carrier's mass is the harmonic mean over directions.", "The distance to the next band is the least at one k-point, among the states within 0.1 eV of the edge.", "A density-of-states mass is that of one band with both spins which would hold as many carriers.", "The moments are held in their order, which a real crystal may have lost at 300 K. Another order, even of nearly the same energy, can halve or double a heavy mass.", "These masses can depend strongly on the U, and with the same U two codes differed by a quarter in one of our tests. Real carriers in such a crystal may hop as small polarons, which are left out.", "In reality an actinide's 5f bands are much changed by spin–orbit coupling and by correlation, which are left out, so the figures for any edge that is made of them are only a rough guide.", "Coordinates of k are in the reciprocal axes of the conventional cell.", "The remaining notes are on the crystal's structure and ground state.", "A partly filled 5f shell has several states in r²SCAN, and a calculation can end in one that is up to 0.1 eV per atom above the lowest, with another gap and another ranking of the magnetic orders. An order of the 5f electrons can distort a crystal far more here than it really does: in our tests it strained a cubic one by 3.5%.", "The ground state's moments on neptunium are the spins alone, without the orbital moments that spin–orbit coupling brings. The real moments on neptunium, and their order, may be quite different, or they may vanish.", "r²SCAN puts the filled 5f levels of neptunium too high and the empty ones too low, so the real gap may be much wider than r²SCAN's, as it was by 1.5 to 2 eV in our tests of three dioxides.", "r²SCAN+U can choose the wrong magnetic order, or give one to a crystal that really has none."], "caution": "Some of these results are doubtful; see the notes after them.", "structure": {"cell": {"a": 4.917, "b": 8.902, "c": 4.82, "beta": 91.06}, "sites": [["Np", "2a", 0, 0, 0], ["V", "4h", 0, 0.3378, 0.5], ["O", "4i", 0.3588, 0, 0.7209], ["O", "8j", 0.1875, 0.1783, 0.2807]], "relaxed_in": "r²SCAN+U (U = 1 eV on V)", "starting_structure": "a guess, made by putting other elements into another crystal's structure, and relaxing or resizing it with learned potentials"}, "values": {"electron_mass_mₑ": 6.4, "electron_masses_by_direction_mₑ": {"at 5° from the normal to the ab plane": 3.6, "at 5° from a": 8.9, "along b": 13}, "electron_density_of_states_mass_mₑ": 8.4, "effective_density_of_conduction_states_at_300_K_per_cm3": 6.1e+20, "conduction_bottom_at": "zone-boundary point k = (0, 1, 0)", "distance_to_the_next_conduction_band_of_its_spin_eV": 0.03, "distance_to_the_conduction_bottom_of_the_other_spin_eV": 0.9, "hole_mass_mₑ": 3.5, "hole_masses_by_direction_mₑ": {"at 5° from c": 2.4, "along b": 4.3, "at 5° from the normal to the bc plane": 5.0}, "hole_density_of_states_mass_mₑ": 3.3, "effective_density_of_valence_states_at_300_K_per_cm3": 1.5e+20, "valence_top_at": "near k = (0.24, 1, −0.47)", "distance_to_the_next_valence_band_of_its_spin_eV": 0.16, "distance_to_the_valence_top_of_the_other_spin_eV": 1.94}, "ground_state": {"method": "r²SCAN+U", "program": "dft", "energy_above_hull_meV_per_atom": 13, "magnetic_order": "ferromagnetic"}, "notes_on_the_results": {"notes": ["HSE06 puts the conduction bottom near k = (0.52, 0, 0.02), so the electrons' masses may differ from these.", "HSE06 puts the valence top at zone-boundary point k = (0, 1, 0.5), so the holes' masses may differ from these.", "The gap of these bands, 0.70 eV, is well under HSE06's, 2.36, so their edges may be other states than the real ones, or have other shapes.", "The remaining notes are on the crystal's structure and ground state.", "The crystal's relaxation began in space group P-31m with 9 atoms in the primitive cell, and didn't keep that symmetry.", "The gap depends on the magnetic order: on the k-points of the final runs in r²SCAN+U, an order with opposed spins at +8.9 meV per Np or V atom has a gap about 0.3 eV wider than the given order's."], "on_the_method": {"known_error": "We have no test on magnets or on bands as narrow as its electrons' and holes', whose masses depend strongly on the functional and the U, and whose real carriers often hop as small polarons."}}, "run_times": {"this_property": ["r²SCAN+U single point with band energies, 6 runs (9 atoms, 360 k-points, spin-polarised): from 23 s (bands at 159 k-points) to 51 s (bands at 113 k-points) on 16 vCPUs, summing to 3.5 min.", "BoltzTraP2, band interpolation and Boltzmann transport (9 atoms, 7 bands, 515 irreducible k-points): 13 s on 4 vCPUs (AMD EPYC).", "Together these used 56 vCPU-minutes."]}}